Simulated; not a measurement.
{"formula": "FeSi2", "space_group": "Cmce", "property": "sound speeds, the Debye temperature, and rough estimates of the thermal conductivity", "method": {"name": "Christoffel's equation for sound, starting from the crystal as relaxed in revPBE", "program": "dft", "run_in": "revPBE", "by_quantity": ["Debye temperature, longitudinal speed of sound, transverse speed of sound: revPBE, from the elastic constants"], "in_general": "The elastic constants, from strained cells in the ground state's own method, give the speeds and the Debye temperature. Cahill's model gives the conductivity of a glass, and Slack's formula a rough one for the crystal, with no scattering calculated and the anharmonicity guessed from Poisson's ratio. In our test on 51 measured crystals, with r²SCAN's elastic constants, Slack's was typically off by a factor of 2.6, either way. The ground state's own program gives the stresses. Our own scripts fit the elastic constants to them, and apply the published formulas."}, "values": {"longitudinal_sound_speed_of_a_polycrystal_in_km/s": 8.36, "shear_sound_speed_of_a_polycrystal_in_km/s": 5.06, "Debye_mean_of_the_sound_speeds_in_km/s": 5.59, "highest_sound_speed_in_any_direction_in_km/s": 8.64, "lowest_sound_speed_in_any_direction_in_km/s": 4.89, "acoustic_impedance_of_a_polycrystal_in_MRayl": 41.0, "Debye_temperature_from_the_elastic_constants_in_K": 714, "least_lattice_thermal_conductivity_at_300_K_by_Cahill's_model_in_W/(m_K)": 1.41, "lattice_thermal_conductivity_at_300_K_by_Slack's_formula_in_W/(m_K)": 23.6}, "structure": {"cell": {"a": 9.912, "b": 7.802, "c": 7.85}, "sites": [["Fe", "8d", 0.2165, 0, 0], ["Fe", "8f", 0, 0.1924, 0.1874], ["Si", "16g", 0.1266, 0.0451, 0.7268], ["Si", "16g", 0.1282, 0.2261, 0.45]], "relaxed_in": "revPBE", "starting_structure": "a measured one from the Crystallography Open Database"}, "notes_on_the_results": {"notes": ["Sound, from the elastic constants by the DFT code's revPBE: in a polycrystal 8.36 km/s lengthwise and 5.06 in shear, from a bulk modulus of 175 GPa, a shear modulus of 126 GPa and a density of 4.90 g/cm³. Its acoustic impedance is 41.0 MRayl.", "The three waves' speeds in km/s are 8.10, 5.01 and 4.89 along a; 8.61, 5.17 and 5.01 along b; 8.54, 5.17 and 4.89 along c. Over all directions they range from 4.89 to 8.64.", "Debye temperature: 714 K, from a mean speed of 5.59 km/s, which is over the single crystal's directions and weights the slowest waves most.", "Cahill's model gives 1.41 W/(m K) at 300 K for the conductivity that its lattice would have as a glass, which is roughly the least that it could have.", "Slack's formula gives 24 W/(m K) at 300 K, for 24 atoms in the primitive cell and a Grüneisen parameter of 1.33, which is only guessed from Poisson's ratio, 0.21. No scattering of phonons was calculated."]}, "run_times": {"this_calculation": ["revPBE relaxation in a fixed cell for the elastic constants, 6 runs (24 atoms, 192 k-points, 4 steps): 18 to 32 s each on 16 vCPUs, summing to 2.1 min."]}}